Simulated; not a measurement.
{"formula": "Ag2SO4", "space_group": "Fddd", "property": "large polarons", "method": {"name": "r²SCAN, by Fröhlich's model and Feynman's solution of it, from the band masses, the Born charges and the vibrations at Γ", "program": "dft", "known_error": "In our tests on six simple semiconductors and halides, the electrons' coupling lay within 20% of the value that follows from measurements in five (listed by Devreese, arXiv:cond-mat/0004497) and was half of it in CuCl (whose measured phonon we took from memory), and holes, edges of d or f bands and compounds of Pb, Bi or Po weren't tested."}, "notes": ["Masses are in electron masses, at the polar phonons' energy from each band edge, and α is the Fröhlich coupling. The model leaves out short-range forces, which can trap a carrier whatever its α.", "Here k is in the reciprocal vectors of the cell that is given.", "The remaining notes are on the crystal's structure and ground state.", "r²SCAN puts Cu's and Ag's filled d levels too high, so such a compound's gap is typically 0.8 to 1.5 eV too narrow, and can close."], "caution": "Some of these results are doubtful; see the notes after them.", "structure": {"origin_choice": 2, "cell": {"a": 5.573, "b": 10.963, "c": 12.541}, "sites": [["Ag", "16f", 0.125, 0.4263, 0.125], ["S", "8a", 0.125, 0.125, 0.125], ["O", "32h", 0.0267, 0.2955, 0.4436]], "relaxed_in": "r²SCAN", "starting_structure": "a measured one from the Crystallography Open Database"}, "values": {"electron_frohlich_coupling": null, "electron_polaron_binding_meV": null, "electron_polaron_mass_m_e": null, "hole_frohlich_coupling": null, "hole_polaron_binding_meV": null, "hole_polaron_mass_m_e": null, "mean_longitudinal_polar_phonon_meV": null}, "ground_state": {"method": "r²SCAN", "program": "dft", "energy_above_hull_meV_per_atom": 0, "magnetic_order": "none"}, "notes_on_the_results": {"notes": ["A polar vibration is so soft that the coupling depends on small errors in the forces. The lowest polar one lies at 29 cm⁻¹, and its kinetic energy is 66% Ag and 29% O. Adding (2.5 meV)² to the square of each vibration's energy changes the coupling by more than our limit of 8%.", "ε∞ is 3.35 and ε₀ is 10.8, and 1/ε∞ − 1/ε₀, as a mean over directions, is 0.201. The longitudinal polar modes that screen most lie between 5 and 139 meV. One mean stands for them only roughly. Of all this, only ε∞ counts as a value.", "Electrons, at Γ: the conductivity mass is 0.47, and α uses ⟨√m⟩² = 0.47. Summed over the polar modes, α is 3.48, and with a mean phonon of 28 meV the length √(ħ/2mω) is 17.1 Å. The polaron is bound by 101 meV, and its mass is 1.0. None of these numbers for the electrons counts as a value, since they rest on that soft vibration.", "Holes, at a point near k = (0, 0, 0.83): the conductivity mass is 1.5, and α uses ⟨√m⟩² = 1.6. Summed over the polar modes, α is 6.37, and with a mean phonon of 28 meV the length √(ħ/2mω) is 9.1 Å. The polaron is bound by 203 meV, and its mass is 19. The polaron's binding and mass are unsure, since so strongly coupled a carrier may well trap itself and hop, which a large polaron's model doesn't describe. None of these numbers for the holes counts as a value, since they rest on that soft vibration.", "The remaining notes are on the crystal's structure and ground state.", "Its cell's b ends 7% longer than in the measured structure from which it began, which is beyond the usual error."]}, "run_times": {"this_property": ["r²SCAN DFPT Γ-point phonons, permittivity and Born charges with their ground state (14 atoms, 96 k-points, further k-points of its own for the field's response): 38 s on 16 vCPUs (AMD EPYC).", "r²SCAN single point with band energies (14 atoms, 4×4×4 k-mesh, bands at 56 k-points): 9 s on 4 vCPUs (AMD EPYC).", "r²SCAN single point with band energies (14 atoms, 4×4×4 k-mesh, bands at 105 k-points): 6 s on 16 vCPUs (AMD EPYC).", "Together these used 12 vCPU-minutes."]}}